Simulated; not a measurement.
{"formula": "Sr2MnFeO6", "space_group": "Fm-3m", "property": "Bader charges", "method": {"name": "r²SCAN+U (U = 1.7 eV on Mn and 2.5 eV on Fe), with Bader's analysis of the density", "program": "our DFT code", "known_error": "In our tests on over 100 crystals, our DFT code's and VASP's mean charges of an element differed by 0.01 e in the median, and by about 0.3 e at most, in perchlorates, where our DFT code's match a calculation with all the electrons."}, "notes": ["A Bader charge is not an oxidation state: in a salt it's usually smaller, and in an alloy it also counts how the atoms share the space.", "Our own script averages the atoms' charges, and gives any maximum of the density on a bond between two like atoms of a non-metal or metalloid to those atoms.", "Electrons between the atoms, as in an electride, count as an atom's unless the density has a maximum there.", "The remaining notes are on the crystal's structure and ground state.", "r²SCAN+U can choose the wrong magnetic order, or give one to a crystal that really has none."], "caution": "The crystal's structure or ground state is in some doubt; see the notes after the results.", "values": {"mean_charges_e": {"Sr": 1.63, "Mn": 1.97, "Fe": 1.97, "O": -1.2}, "mean_basin_volumes_Å3": {"Sr": 15.0, "Mn": 6.6, "Fe": 6.7, "O": 11.8}}, "structure": {"cell": {"a": 7.695}, "sites": [["Sr", "8c", 0.25, 0.25, 0.25], ["Mn", "4a", 0, 0, 0], ["Fe", "4b", 0.5, 0.5, 0.5], ["O", "24e", 0.2482, 0, 0]], "relaxed_in": "r²SCAN+U (U = 1.7 eV on Mn and 2.5 eV on Fe)", "starting_structure": "a calculated one from the Alexandria database"}, "ground_state": {"method": "r²SCAN+U", "program": "our DFT code", "energy_above_hull_meV_per_atom": 26, "magnetic_order": "ferromagnetic"}, "notes_on_the_results": {"notes": ["The remaining notes are on the crystal's structure and ground state.", "The crystal comes out as a metal with its U, which suits insulators: a U favours moments, and an order of charges or orbitals that would open a gap can be missed."]}, "run_times": {"this_property": ["Our DFT code, r²SCAN+U single point with Bader charges (10 atoms, 1,024 k-points, spin-polarised): 40 s on 4 vCPUs (AMD EPYC)."]}}